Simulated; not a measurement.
{"material": "amorphous Hf₀.₆Ti₀.₄O₂ on monolayer MoSe₂", "family": "amorphous insulators on monolayer channels", "design": {"channel": "MoSe2", "host": "Hf", "guest": "Ti", "share": 0.4, "nitrogen": 0}, "what": "one periodic stack of amorphous Hf₀.₆Ti₀.₄O₂ and monolayer MoSe₂, with two interfaces", "formula": "Hf24Mo12Ti16H8O84Se24", "method": "A stack is periodic, with one perfect trigonal prismatic sheet of 12 formula units between the two faces of a film of the insulator. The film was melted and quenched alone by the learned potential PET-MAD, with every mass set to 25 u, and four hydrogens on each face, which extra anions balance (two H₂O in an oxide). Restraints kept it within 21 Å, the anions apart, and each hydrogen on an anion near its face. That potential, with D3's dispersion, laid the sheet on the film and set the stack's height. Then r²SCAN+rVV10 relaxed its atoms for up to about eight steps at Γ, and r²SCAN at one other k-point lined up the sheet and the film's middle by the potentials at their atoms. The insulator's edges are medians over 6 cells of the glass alone, which PET-MAD quenched and r²SCAN relaxed. They are from PBE0 with 1/ε∞ of exact exchange, in one snapshot of PET-MAD's zero-point and 300 K vibrations. The sheet is cut from the 2H crystal, as r²SCAN+rVV10 relaxes that. Its edges are the free sheet's in HSE06, each moved as spin–orbit coupling moves r²SCAN's. The code is our DFT code, but for the crystal, the spin–orbit shifts and the glass's ε∞, which are VASP's.", "check_against_measurements": {"summary": "This method failed its check, against 20 barriers for holes by photoemission on MoS₂ and WS₂ of one or more layers. A change of insulator was 1.31 eV off (root mean square), where 0.5 was allowed and predicting no change gives 1.28. The values were 1.0 eV off, and the worst, one each of TiO₂ and ZnO, 2.5 eV. Three changes of channel on silica were 0.95 eV off, against 0.57. Six conduction edges by internal photoemission were from 0.4 eV too low to 1.4 eV too high. These figures are from before hydrogen was tethered to the anions in the melt. The channel's gap, which the barrier for electrons subtracts, is unchecked, as are the density, the permittivity and the bonds.", "properties": {}}, "caveats": ["The barriers rest on the dipoles of the film's faces, which the potential and the assumed amount of hydrogen set, and the standard errors leave that out. The potential feels no long-range field, and nothing keeps a film unpolarised. So a stack's barriers are for the film's middle, between faces whose own can differ by 2 eV. An insulator that is grown on a sheet may meet it quite differently, and its screening of the sheet's gap isn't included.", "A stack has a gap if r²SCAN gives it over 0.3 eV at its one k-point. The others are averaged in, and the mean is unsound if they are the majority.", "By our own rule, a cell is partly crystallised if its cations' strongest Bragg peak is over half a perfect crystal's. Glassy ones have 0.15 to 0.4 of it, and some lie between.", "The hybrid's gaps of these glasses can miss those of real films by about 2 eV either way. Silica's is 9.9 eV against a measured 8.9 (Afanas'ev and Stesmans, 2000).", "The quick quench leaves defects in some films, such as molecules of water, or silicon with under four anions."], "this_stack": {"electron_barrier_ev": 0.733, "hole_barrier_ev": 2.8, "r2scan_gap_at_one_k_point_ev": 1.566}, "mean_of_all_stacks": {"electron_barrier_ev": 0.868, "hole_barrier_ev": 2.665, "percent_with_a_gap": 100.0}, "partly_crystallised": false, "strongest_bragg_peak_of_the_cations": 0.224, "closest_pair_across_without_hydrogen": {"atoms": "Se–O", "angstrom": 2.96}, "hydrogens_on_no_anion": 0, "oxygens_with_two_or_more_hydrogens": 0, "quench_ps": 14.7, "structure_from_learned_potential": {"lattice_angstrom": [[11.46, 0.0, 0.0], [-5.73, 9.924, 0.0], [0.0, 0.0, 23.192]], "sites_fractional": [["Mo", 0.1493, 0.6614, 0.0721], ["Se", 0.8163, 0.3281, 0.002], ["Se", 0.8158, 0.3283, 0.1444], ["Mo", 0.3152, 0.9959, 0.0709], ["Se", 0.9823, 0.6615, 0.0014], ["Se", 0.9837, 0.6619, 0.1441], ["Mo", 0.1492, 0.1609, 0.0736], ["Se", 0.8163, 0.8294, 0.0018], ["Se", 0.8165, 0.8267, 0.1449], ["Mo", 0.3162, 0.4946, 0.0726], ["Se", 0.979, 0.1589, 0.0046], ["Se", 0.9829, 0.1616, 0.1453], ["Mo", 0.4827, 0.8283, 0.0723], ["Se", 0.149, 0.4932, 0.0011], ["Se", 0.1499, 0.4958, 0.1438], ["Mo", 0.483, 0.3281, 0.0728], ["Se", 0.1468, 0.9954, 0.0009], ["Se", 0.1503, 0.9946, 0.1441], ["Mo", 0.6511, 0.662, 0.0727], ["Se", 0.3156, 0.3273, 0.0018], ["Se", 0.317, 0.329, 0.1444], ["Mo", 0.8142, 0.9926, 0.0746], ["Se", 0.483, 0.661, 0.0013], ["Se", 0.4843, 0.6614, 0.143], ["Mo", 0.6487, 0.1609, 0.073], ["Se", 0.3162, 0.8275, 0.0003], ["Se", 0.315, 0.8308, 0.1417], ["Mo", 0.8163, 0.4951, 0.0732], ["Se", 0.4841, 0.1629, 0.0004], ["Se", 0.4802, 0.1599, 0.143], ["Mo", 0.9826, 0.8286, 0.073], ["Se", 0.6499, 0.4947, 0.0015], ["Se", 0.6498, 0.4951, 0.1445], ["Mo", 0.9826, 0.3283, 0.0736], ["Se", 0.6502, 0.9948, 0.0017], ["Se", 0.6467, 0.9939, 0.1451], ["O", 0.0456, 0.0476, 0.4059], ["O", 0.7519, 0.3117, 0.7334], ["O", 0.4431, 0.6605, 0.7207], ["O", 0.3403, 0.0011, 0.3177], ["O", 0.4708, 0.7994, 0.3368], ["O", 0.2301, 0.9973, 0.4279], ["O", 0.5052, 0.6657, 0.8261], ["Hf", 0.8139, 0.2083, 0.6619], ["Hf", 0.4035, 0.1784, 0.8025], ["O", 0.6668, 0.9752, 0.8345], ["O", 0.8704, 0.8013, 0.3847], ["O", 0.1038, 0.4864, 0.306], ["O", 0.0005, 0.3912, 0.6776], ["O", 0.2506, 0.4986, 0.6138], ["Ti", 0.7474, 0.5355, 0.4664], ["O", 0.6529, 0.5088, 0.692], ["Hf", 0.805, 0.7096, 0.684], ["Hf", 0.0087, 0.0062, 0.5988], ["O", 0.0036, 0.2693, 0.4088], ["O", 0.172, 0.1563, 0.6491], ["O", 0.7798, 0.1917, 0.4613], ["Ti", 0.2507, 0.021, 0.5067], ["O", 0.0345, 0.7231, 0.4095], ["O", 0.5938, 0.6576, 0.3829], ["Ti", 0.582, 0.1187, 0.4676], ["O", 0.1386, 0.8156, 0.5025], ["O", 0.6098, 0.7405, 0.5006], ["O", 0.5971, 0.1698, 0.3898], ["O", 0.4384, 0.4978, 0.5593], ["Hf", 0.0652, 0.7433, 0.5801], ["Ti", 0.7941, 0.0965, 0.5381], ["Hf", 0.3066, 0.5666, 0.5268], ["O", 0.4796, 0.2009, 0.7187], ["Hf", 0.3305, 0.0946, 0.6553], ["Hf", 0.1229, 0.3306, 0.3379], ["Hf", 0.6434, 0.3379, 0.3348], ["O", 0.3365, 0.4152, 0.6981], ["O", 0.468, 0.931, 0.4224], ["O", 0.8374, 0.3525, 0.3433], ["Ti", 0.7951, 0.4141, 0.5648], ["O", 0.1158, 0.2301, 0.8933], ["Ti", 0.1187, 0.1859, 0.4664], ["Hf", 0.9951, 0.3731, 0.4829], ["O", 0.3965, 0.9593, 0.6454], ["O", 0.6589, 0.6922, 0.6214], ["O", 0.5635, 0.1736, 0.8291], ["Ti", 0.7366, 0.7533, 0.5478], ["Ti", 0.3483, 0.7707, 0.6933], ["O", 0.1252, 0.5659, 0.5204], ["O", 0.6862, 0.059, 0.6058], ["O", 0.1829, 0.3814, 0.4937], ["O", 0.915, 0.7863, 0.5997], ["O", 0.3555, 0.6451, 0.4404], ["O", 0.6445, 0.0626, 0.3087], ["O", 0.1785, 0.9627, 0.5955], ["O", 0.8879, 0.627, 0.2979], ["Hf", 0.2378, 0.1109, 0.3547], ["Ti", 0.0613, 0.2565, 0.8224], ["O", 0.7442, 0.0778, 0.7273], ["O", 0.4411, 0.2657, 0.356], ["O", 0.9394, 0.6492, 0.7098], ["O", 0.7018, 0.297, 0.6282], ["O", 0.7267, 0.7764, 0.7406], ["O", 0.0827, 0.9855, 0.3051], ["O", 0.9598, 0.9314, 0.685], ["Hf", 0.9855, 0.5577, 0.3478], ["O", 0.4302, 0.3586, 0.8075], ["Hf", 0.4569, 0.4525, 0.3765], ["O", 0.0637, 0.0007, 0.5095], ["Ti", 0.0453, 0.5804, 0.688], ["O", 0.3238, 0.6864, 0.2422], ["Hf", 0.48, 0.918, 0.576], ["O", 0.7451, 0.9627, 0.3909], ["Hf", 0.7981, 0.162, 0.3705], ["O", 0.2023, 0.4249, 0.8154], ["O", 0.4517, 0.2624, 0.6132], ["O", 0.2441, 0.2839, 0.3984], ["O", 0.9595, 0.1618, 0.6269], ["Hf", 0.4831, 0.3529, 0.535], ["O", 0.237, 0.0585, 0.739], ["O", 0.8616, 0.4705, 0.4898], ["Ti", 0.4866, 0.9726, 0.3445], ["O", 0.938, 0.1544, 0.3131], ["O", 0.9044, 0.2558, 0.8305], ["O", 0.2105, 0.2416, 0.289], ["Hf", 0.3824, 0.4958, 0.7835], ["O", 0.5996, 0.4899, 0.3131], ["Hf", 0.1397, 0.3266, 0.6606], ["O", 0.8194, 0.9381, 0.5588], ["Ti", 0.3003, 0.6443, 0.3183], ["O", 0.4136, 0.0308, 0.5241], ["O", 0.6882, 0.5007, 0.5507], ["O", 0.3477, 0.769, 0.5257], ["O", 0.9751, 0.1669, 0.509], ["Hf", 0.7216, 0.1684, 0.7964], ["Hf", 0.9071, 0.9629, 0.3321], ["Hf", 0.5644, 0.7962, 0.4214], ["O", 0.194, 0.6388, 0.7327], ["O", 0.2557, 0.0786, 0.8607], ["O", 0.5485, 0.4504, 0.454], ["Hf", 0.4523, 0.5747, 0.6432], ["O", 0.9309, 0.5497, 0.6053], ["O", 0.8465, 0.7201, 0.4886], ["O", 0.2122, 0.7207, 0.3548], ["O", 0.0775, 0.2283, 0.7386], ["Ti", 0.7596, 0.662, 0.3274], ["O", 0.3247, 0.4973, 0.3363], ["O", 0.0342, 0.0525, 0.8095], ["O", 0.6202, 0.9846, 0.5068], ["O", 0.0647, 0.5177, 0.4196], ["Ti", 0.0043, 0.8508, 0.4389], ["Hf", 0.2062, 0.7085, 0.4483], ["Hf", 0.5915, 0.8166, 0.7732], ["O", 0.448, 0.7545, 0.6254], ["O", 0.7788, 0.802, 0.2854], ["O", 0.1744, 0.7243, 0.6406], ["O", 0.6041, 0.2671, 0.5058], ["Ti", 0.081, 0.066, 0.7304], ["O", 0.7704, 0.5132, 0.3907], ["O", 0.8708, 0.2934, 0.5598], ["O", 0.63, 0.2799, 0.2552], ["Ti", 0.633, 0.3429, 0.6901], ["O", 0.4563, 0.8797, 0.7465], ["O", 0.2932, 0.2065, 0.505], ["H", 0.6517, 0.2092, 0.2496], ["H", 0.1591, 0.1795, 0.2588], ["H", 0.4156, 0.7535, 0.2338], ["H", 0.2628, 0.912, 0.3109], ["H", 0.2547, 0.1277, 0.8942], ["H", 0.0562, 0.1417, 0.9098], ["H", 0.636, 0.9552, 0.8739], ["H", 0.1026, 0.0451, 0.8335]]}, "structure_after_r2scan": {"lattice_angstrom": [[11.46, 0.0, 0.0], [-5.73, 9.924, 0.0], [0.0, 0.0, 23.192]], "sites_fractional": [["Mo", 0.1446, 0.7307, 0.0723], ["Se", 0.8106, 0.3969, 0.0002], ["Se", 0.8113, 0.3972, 0.1441], ["Mo", 0.3122, 0.0634, 0.0723], ["Se", 0.9776, 0.7303, 0.0009], ["Se", 0.9778, 0.7296, 0.1448], ["Mo", 0.1447, 0.2312, 0.0728], ["Se", 0.8128, 0.8979, 0.0006], ["Se", 0.811, 0.8962, 0.1443], ["Mo", 0.3104, 0.5628, 0.0716], ["Se", 0.9766, 0.2302, 0.0015], ["Se", 0.9774, 0.2305, 0.1445], ["Mo", 0.4777, 0.8979, 0.0717], ["Se", 0.1435, 0.5635, 0.0002], ["Se", 0.1428, 0.5624, 0.1431], ["Mo", 0.4775, 0.3974, 0.0722], ["Se", 0.1443, 0.0625, 0.0027], ["Se", 0.1453, 0.0638, 0.1445], ["Mo", 0.6468, 0.73, 0.0716], ["Se", 0.3103, 0.3962, 0.0003], ["Se", 0.3115, 0.3984, 0.1443], ["Mo", 0.8108, 0.0631, 0.0728], ["Se", 0.4786, 0.7303, 0.0001], ["Se", 0.4807, 0.731, 0.1412], ["Mo", 0.6445, 0.2306, 0.0722], ["Se", 0.3111, 0.8965, 0.0002], ["Se", 0.3113, 0.8975, 0.1441], ["Mo", 0.8111, 0.5633, 0.0724], ["Se", 0.4778, 0.2307, 0.0003], ["Se", 0.4771, 0.2304, 0.1437], ["Mo", 0.9773, 0.8959, 0.0732], ["Se", 0.6447, 0.5627, 0.0001], ["Se", 0.6449, 0.5633, 0.1441], ["Mo", 0.9766, 0.3966, 0.072], ["Se", 0.6454, 0.064, 0.0003], ["Se", 0.6437, 0.0635, 0.144], ["O", 0.0487, 0.0326, 0.4049], ["O", 0.7639, 0.2974, 0.7377], ["O", 0.4465, 0.6401, 0.7222], ["O", 0.3403, 0.9868, 0.3168], ["O", 0.4735, 0.7752, 0.3387], ["O", 0.2289, 0.978, 0.4277], ["O", 0.5104, 0.6402, 0.8275], ["Hf", 0.8171, 0.1928, 0.6622], ["Hf", 0.4051, 0.1528, 0.8011], ["O", 0.6707, 0.9527, 0.8354], ["O", 0.8745, 0.7849, 0.3838], ["O", 0.1027, 0.4683, 0.3081], ["O", 0.0051, 0.3759, 0.6772], ["O", 0.2537, 0.4834, 0.6157], ["Ti", 0.7492, 0.5201, 0.4654], ["O", 0.6595, 0.4936, 0.6962], ["Hf", 0.8086, 0.6931, 0.6838], ["Hf", 0.0087, 0.988, 0.5979], ["O", 0.0064, 0.2506, 0.4111], ["O", 0.1728, 0.1385, 0.6476], ["O", 0.7799, 0.1725, 0.4619], ["Ti", 0.2504, 0.0035, 0.5066], ["O", 0.0371, 0.7064, 0.4086], ["O", 0.5965, 0.639, 0.3844], ["Ti", 0.583, 0.1025, 0.4682], ["O", 0.1369, 0.797, 0.5021], ["O", 0.6116, 0.7209, 0.5012], ["O", 0.5942, 0.1569, 0.3927], ["O", 0.4383, 0.4799, 0.5591], ["Hf", 0.0667, 0.7233, 0.5798], ["Ti", 0.7932, 0.0774, 0.5391], ["Hf", 0.3052, 0.5479, 0.5278], ["O", 0.4839, 0.1852, 0.7166], ["Hf", 0.332, 0.0784, 0.6539], ["Hf", 0.1247, 0.3135, 0.3387], ["Hf", 0.6411, 0.3176, 0.3353], ["O", 0.3391, 0.3951, 0.6978], ["O", 0.4721, 0.9126, 0.422], ["O", 0.8355, 0.3308, 0.3449], ["Ti", 0.7894, 0.3948, 0.5654], ["O", 0.113, 0.2066, 0.8952], ["Ti", 0.1162, 0.17, 0.4655], ["Hf", 0.9928, 0.3551, 0.4844], ["O", 0.3957, 0.9395, 0.6468], ["O", 0.6598, 0.6708, 0.6223], ["O", 0.5655, 0.1503, 0.8275], ["Ti", 0.7376, 0.7333, 0.5486], ["Ti", 0.3542, 0.7584, 0.6944], ["O", 0.1229, 0.5473, 0.5222], ["O", 0.6852, 0.0438, 0.6067], ["O", 0.179, 0.3615, 0.4963], ["O", 0.9168, 0.7685, 0.5989], ["O", 0.3555, 0.6241, 0.4431], ["O", 0.6406, 0.0397, 0.3129], ["O", 0.1795, 0.9435, 0.5948], ["O", 0.89, 0.6082, 0.2978], ["Hf", 0.2394, 0.0934, 0.3541], ["Ti", 0.0662, 0.2355, 0.8235], ["O", 0.7493, 0.0619, 0.727], ["O", 0.4392, 0.2494, 0.355], ["O", 0.9456, 0.6351, 0.7088], ["O", 0.7032, 0.2837, 0.632], ["O", 0.732, 0.7595, 0.7414], ["O", 0.0851, 0.9671, 0.3043], ["O", 0.9619, 0.9143, 0.6843], ["Hf", 0.9814, 0.5345, 0.3488], ["O", 0.4321, 0.333, 0.8069], ["Hf", 0.4571, 0.4371, 0.375], ["O", 0.0631, 0.9829, 0.509], ["Ti", 0.0514, 0.5652, 0.6887], ["O", 0.3095, 0.6996, 0.2454], ["Hf", 0.4799, 0.9002, 0.5767], ["O", 0.7486, 0.9434, 0.3926], ["Hf", 0.7984, 0.1412, 0.3718], ["O", 0.208, 0.4041, 0.8146], ["O", 0.4433, 0.2381, 0.6081], ["O", 0.2457, 0.2717, 0.3984], ["O", 0.9599, 0.145, 0.6269], ["Hf", 0.4811, 0.336, 0.5332], ["O", 0.2398, 0.041, 0.7374], ["O", 0.8587, 0.4507, 0.4904], ["Ti", 0.4792, 0.9439, 0.3438], ["O", 0.9386, 0.1369, 0.315], ["O", 0.909, 0.2334, 0.831], ["O", 0.2115, 0.2245, 0.2898], ["Hf", 0.3873, 0.4725, 0.7838], ["O", 0.6024, 0.4727, 0.3137], ["Hf", 0.1418, 0.3083, 0.6605], ["O", 0.8175, 0.9185, 0.5607], ["Ti", 0.2979, 0.6285, 0.3161], ["O", 0.4117, 0.0102, 0.5235], ["O", 0.6867, 0.4846, 0.5496], ["O", 0.3453, 0.75, 0.5278], ["O", 0.972, 0.145, 0.51], ["Hf", 0.7266, 0.1458, 0.7978], ["Hf", 0.911, 0.9449, 0.3312], ["Hf", 0.5668, 0.7787, 0.4215], ["O", 0.1998, 0.6278, 0.734], ["O", 0.2535, 0.0439, 0.8564], ["O", 0.5513, 0.429, 0.4519], ["Hf", 0.4529, 0.5574, 0.644], ["O", 0.9269, 0.5315, 0.6045], ["O", 0.8482, 0.7033, 0.4879], ["O", 0.2206, 0.7048, 0.3587], ["O", 0.0789, 0.2087, 0.738], ["Ti", 0.7626, 0.6442, 0.3266], ["O", 0.3275, 0.4831, 0.333], ["O", 0.0418, 0.0379, 0.8095], ["O", 0.6199, 0.9646, 0.5077], ["O", 0.0616, 0.4985, 0.421], ["Ti", 0.0075, 0.8338, 0.4384], ["Hf", 0.2059, 0.6888, 0.4494], ["Hf", 0.5933, 0.7915, 0.7755], ["O", 0.4533, 0.7404, 0.6272], ["O", 0.7815, 0.7841, 0.2848], ["O", 0.1764, 0.7019, 0.6393], ["O", 0.6054, 0.2473, 0.5095], ["Ti", 0.0837, 0.0482, 0.7301], ["O", 0.7753, 0.4962, 0.3902], ["O", 0.8672, 0.2743, 0.5608], ["O", 0.6275, 0.2574, 0.2568], ["Ti", 0.6461, 0.3303, 0.6973], ["O", 0.4638, 0.8629, 0.7482], ["O", 0.2923, 0.1882, 0.5024], ["H", 0.6522, 0.1928, 0.2438], ["H", 0.1662, 0.1686, 0.2567], ["H", 0.3862, 0.7131, 0.2224], ["H", 0.2665, 0.9086, 0.2982], ["H", 0.2579, 0.0589, 0.8974], ["H", 0.0771, 0.1172, 0.9098], ["H", 0.6495, 0.9372, 0.876], ["H", 0.1056, 0.0225, 0.8334]]}, "definitions": "The barrier for holes is the channel's valence edge less the insulator's, and that for electrons is the insulator's conduction edge less the channel's. By our own rule, the glass's valence edge passes over one filled level for every 20 anions, which in oxides usually puts it 0.2 to 0.7 eV under the highest, and with nitrogen can put it further. Its conduction edge passes over up to as many empty levels that are spread over fewer than ten atoms.", "run_times": ["r²SCAN and HSE06 on the channel in our DFT code, 2 runs (3 to 12 atoms): 10 to 58 s each on 16 vCPUs (AMD EPYC).", "melt, quench and vibrations of the glass with PET-MAD, 6 runs (105 atoms): 1,919 to 3,175 s each on 4 vCPUs (AMD EPYC).", "r²SCAN relaxation of the glass in our DFT code, 6 runs (105 atoms): 136 to 359 s each on 16 vCPUs (AMD EPYC).", "levels of the glass in our DFT code, once with HSE06 and twice with dielectric-dependent PBE0, 6 runs (105 atoms): 445 to 846 s each on 16 vCPUs (AMD EPYC, Intel Xeon).", "melt and quench of the film with PET-MAD, 16 runs (132 atoms): 1,866 to 3,560 s each on 4 vCPUs (AMD EPYC).", "relaxation of the sheet on the film with PET-MAD and D3, 16 runs (168 atoms): 516 to 724 s each on 4 vCPUs (AMD EPYC).", "r²SCAN+rVV10 relaxation of the stack in our DFT code, 16 runs (168 atoms): 108 to 250 s each on 16 vCPUs (AMD EPYC, Intel Xeon)."]}